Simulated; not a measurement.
{"formula": "CaNi2Ge2", "space_group": "I4/mmm", "property": "pair of antisites", "of": {"defect": "Ge and Ni on each other's sites", "charge": 0}, "method": {"name": "r²SCAN supercell, relaxed in a fixed cell", "program": "dft", "known_error": "It wasn't checked against measurement; in our tests larger cells changed it by up to 0.52 eV, and may change it by more where the two atoms aren't neighbours or leave their sites."}, "notes": ["Two nearby atoms of unlike elements, from among Ca, Ge and Ni, were exchanged in a supercell of 60 atoms that repeats every 10.0 Å, and all atoms were relaxed in the fixed cell."], "values": {"energy_to_exchange_two_nearby_atoms_eV": 1.7}, "structure": {"cell": {"a": 4.044, "c": 9.999}, "sites": [["Ca", "2a", 0, 0, 0], ["Ni", "4d", 0, 0.5, 0.25], ["Ge", "4e", 0, 0, 0.3683]], "relaxed_in": "r²SCAN", "starting_structure": "a calculated one from the Materials Project"}, "ground_state": {"method": "r²SCAN", "program": "dft", "energy_above_hull_meV_per_atom": 0, "magnetic_order": "none"}, "notes_on_the_results": {"notes": ["The cheapest pair that stays exchanged is Ge–Ni (2.34 Å), whose exchange takes 1.70 eV.", "The mean distance to the atoms that were nearest to each site goes from 2.34 to 2.41 Å with Ni on Ge's site (1 Ge and 3 Ni, which end at 2.24 to 2.53 Å) and from 2.34 to 2.50 Å with Ge on Ni's site (1 Ni and 3 Ge, which end at 2.24 to 2.66 Å). The only distance that shortens by 0.4 Å or more, to under 3.6 Å, is Ge–Ni, from 4.04 to 3.54 Å.", "A learned potential (PET-OMat) gave DFT its first guesses, and found no other low minimum by pushing the atoms around this pair, leaving aside any in which it goes back. Also relaxed: Ca–Ni (5.17 Å) from a pushed guess, 2.08 eV higher; Ca–Ni (5.17 Å) from its first guess, 2.56 eV higher. Part of that comparison is only on the relaxation's coarser k-points. Ca–Ni (3.22 Å) doesn't count, since on relaxing one of the two atoms goes back to its own site. A further pair was relaxed only with that potential, which puts Ca–Ge (3.15 Å) higher, though it can misrank them."]}, "run_times": {"this_property": ["The learned potential PET-OMat, relaxations of a supercell with an antisite pair, 2 runs (60 atoms): 42 s (1 defect position) and 56 s (3 defect positions) on 16 vCPUs (Intel Xeon).", "r²SCAN relaxation in a fixed cell, 6 runs (60 atoms, 16 k-points): from 49 s (4 steps) to 4.8 min (18 steps) on 16 vCPUs, summing to 12 min.", "r²SCAN single point, 3 runs (60 atoms, 16 k-points, spin-polarised): 6 to 7 s each on one H100 GPU, summing to 19 s.", "r²SCAN single point, 3 runs: from 3 s (5 atoms, 192 k-points) to 10 min (60 atoms, 16 k-points, spin-polarised) on 4 vCPUs, summing to 10 min.", "r²SCAN single point, 6 runs (60 atoms): from 1.9 min (16 k-points, spin-polarised) to 8.6 min (144 k-points) on 16 vCPUs, summing to 22 min.", "Together these used 10 vCPU-hours and 19 s of an H100.", "Its runs, timed or not, include those on the perfect crystal."]}}